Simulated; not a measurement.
{"formula": "Y5Fe", "space_group": "C2/m", "property": "electric field gradients and quadrupole couplings", "method": {"name": "r²SCAN", "program": "dft", "known_error": "These runs use the DFT code's usual PAW data, as the ground state did."}, "notes": ["The gradients are for atoms at rest. Vzz is the tensor's principal value of largest size. A site's number counts its element's sites in the structure's order.", "The gradients are those of the magnetic state, whose order, uneven filling of the orbitals or slight distortion can give a site a gradient or an asymmetry that the structure's symmetry forbids. Where it makes a site's atoms differ, the largest is given.", "The remaining notes are on the crystal's structure and ground state.", "r²SCAN puts the magnetic metals Cr, Fe and Co too low in energy beside many of their compounds, so one that has been made can seem unstable, most of all where that element is among its competing phases.", "r²SCAN can give a metal moments that are too large, or that the real one lacks, and can choose the wrong order."], "caution": "Some of these results are doubtful; see the notes after them.", "structure": {"cell": {"a": 12.234, "b": 3.6, "c": 8.602, "beta": 111.66}, "sites": [["Y", "2a", 0, 0, 0], ["Y", "4i", 0.3305, 0, 0.206], ["Y", "4i", 0.3706, 0, 0.6303], ["Fe", "2c", 0, 0, 0.5]], "relaxed_in": "r²SCAN", "starting_structure": "a calculated one from the Alexandria database"}, "values": {"sites": {"Y1": {"Vzz_1e21_V_per_m2": 3.41, "asymmetry": 0.77}, "Y2": {"Vzz_1e21_V_per_m2": -2.11, "asymmetry": 0.52}, "Y3": {"Vzz_1e21_V_per_m2": 6.33, "asymmetry": 0.04}, "Fe": {"Vzz_1e21_V_per_m2": -3.42, "asymmetry": 0.96, "Vzz_axis": "at 41° to its shortest bond (to Y)"}}}, "ground_state": {"method": "r²SCAN", "program": "dft", "energy_above_hull_meV_per_atom": 123, "magnetic_order": "antiferromagnetic"}, "notes_on_the_results": {"notes": ["At Y1, Y2 and Y3, a coarser mesh of k-points may change the gradient by up to a quarter, or by 0.04 × 10²¹ V/m² where it is small.", "Where the asymmetry is near 1, Vzz's sign and axis say little.", "The remaining notes are on the crystal's structure and ground state.", "Against the structure on which the magnetic orders were first compared, the lowest one's relaxation shifts atoms by up to 0.04 Å."]}, "run_times": {"this_property": ["r²SCAN single point with electric field gradients (12 atoms, 576 k-points, spin-polarised): 3.4 min on 16 vCPUs (Intel Xeon).", "r²SCAN single point with electric field gradients on a coarser k-mesh as a check (12 atoms, 240 k-points, spin-polarised): 3.0 min on 16 vCPUs (Intel Xeon).", "Together these used 1.7 vCPU-hours."]}}